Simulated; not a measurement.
{"formula": "GeO2", "space_group": "Pbcn", "property": "point defect", "of": {"defect": "interstitial Ge"}, "method": {"name": "r²SCAN supercell at one k-point, searched from several starting structures in PBEsol, relaxed in VASP, given its energies by single points in our DFT code, corrected for its size, and set against HSE06's band edges", "program": "VASP 6.6.1 for the supercells' structures, with our DFT code for their energies, our DFT code for the band edges and the permittivity, and pydefect 0.10.1 for the correction", "known_error": "This sort of defect wasn't checked systematically, but donors' levels deeper than 0.1 eV were 0.4 eV from measured ones on average, and anion vacancies' 0.6 eV; formation energies were 0.5 eV off for Schottky and Frenkel pairs, nearly all in halides, and a like calculation of neutral oxygen vacancies was 0.8 eV off. All those tests but the oxygen vacancies' had VASP's energies for the supercells, and not our DFT code's. The cells weren't relaxed again in our DFT code, which would usually change the energies only slightly."}, "notes": ["Charges from +4 to 0 were calculated, in a supercell of 96 atoms whose images lie 10.1 Å apart. There, at one mean-value k-point, away from Γ, VASP relaxed 22 defect structures with PBEsol, and then, with r²SCAN, the best at each charge that the defect held. A relaxation stops, often at its first step in the second functional, once it is predicted to gain under 4 meV more in the first or 8 meV in the second, and that gain is counted. One that runs out of steps may have up to 50 meV left. The size correction (after Kumagai and Oba) uses a static permittivity of 12.0 to 13.7 by axis.", "The remaining notes are on the crystal's structure and ground state.", "The gap in r²SCAN is typically 20 to 30% too narrow, by our tests."], "caution": "Some of these results are doubtful; see the notes after them.", "values": {"host_band_gap_eV": 3.98, "stable_charges": [4, 3], "further_charges_may_be_stable": true, "transition_levels": [{"charges": "+4/+3", "above_valence_band_eV": null, "below_conduction_band_eV": null}], "formation_energy_with_fermi_level_at_valence_band_top_eV": {"+4": -6.41, "+3": null}, "formation_energy_with_fermi_level_in_mid_gap_eV": 1.55, "growth_for_these_energies": {"favours_the_defect": "most", "chemical_potentials_from_elements_at_0_K_eV": {"Ge": 0.0}, "in_equilibrium_with": ["elemental Ge"]}, "opposite_growth": {"chemical_potentials_from_elements_at_0_K_eV": {"Ge": -3.15}, "in_equilibrium_with": ["O₂ gas at 1000 K and 1 bar"], "adds_to_formation_energy_eV": 3.14}, "unpaired_electrons": {"+4": 0, "+3": 1}}, "structure": {"cell": {"a": 4.31, "b": 5.326, "c": 4.771}, "sites": [["Ge", "4c", 0, 0.1578, 0.25], ["O", "8d", 0.2319, 0.1133, 0.5794]], "relaxed_in": "r²SCAN", "starting_structure": "a calculated one from the Materials Project"}, "ground_state": {"method": "r²SCAN", "program": "our DFT code", "energy_above_hull_meV_per_atom": 36, "magnetic_order": "none"}, "notes_on_the_results": {"notes": ["Aligned by the mean electrostatic potential, HSE06's valence-band top lies 0.88 eV below r²SCAN's, and its conduction-band bottom 0.31 eV above r²SCAN's, whose gap is 2.79 eV with the supercell's settings. Unless it is said below, a deep level stays put while those edges move, so its depth changes by that edge's shift.", "The formation energies and levels are from single points in our DFT code with r²SCAN, at the same k-point, on the structures that VASP relaxed: the perfect cell's and the defect's at charges of +4, +3, +2 and 0, and also as the trapped electron distorts it. The elements' energies are our DFT code's too, as the chemical potentials are. The structures, the spins, the orbitals that decide which states count, the band masses and the relaxation that follows a capture are VASP's. So are r²SCAN's own gap and band edges above.", "It isn't known whether the defect can turn negative.", "At a charge of +4, it has 6 O at 1.83 to 1.87 Å. At a charge of +3 the defect has the localised electron. 36% of its orbital is on one Ge, with 31% in all on four O nearby. The Ge's 6 bonds to O, of 1.74 to 2.28 Å, lengthen by between 0.02 and 0.30 Å. Another bond of 2.16 Å, between one Ge and one O, shortens by 0.19 Å.", "At a charge of +2 it or the atoms near it can rearrange, but the best such structure that was found misses being stable by 0.23 eV where it comes nearest: it has 6 O at 1.88 to 2.07 Å.", "The following capture's numbers are only for information, and aren't settled, since the energy of one of its two charges isn't. At a charge of +3 the defect can capture a hole from the valence-band top, which frees 2.87 eV. The atoms then move, by 2.5 amu^½ Å in mass-weighted distance, and give 1.48 eV to phonons, so the emission peaks at 1.39 eV. Of that relaxation, 0.35 eV is the correction for the cell's size, mostly for the ions' polarisation beyond it. The motion and its forces are only those within the cell. By the forces that set off that motion, the phonons' mean energy is 68 meV, and so the Huang–Rhys factor is 22. That makes the band 0.75 eV wide at half its height in the cold, and 0.80 eV at 300 K. The two states' parabolas cross 0.32 eV up, which is the classical barrier to capture without light. Any error in HSE06's gap passes into these energies.", "These further numbers aren't settled. By r²SCAN's own states, at +4, +3, +2 and 0, without the trapped one, the metastable (+3/+2) lies 0.71 eV below the conduction-band bottom, and (+4/+2) lies 0.53 eV below the conduction-band bottom. A carrier in a wide orbital is counted from its band edge there, and moves with it from r²SCAN to HSE06. The energy of so spread an electron depends on the cell. At its one k-point, the perfect crystal's lowest empty level lies 0.76 eV above the conduction-band bottom.", "At a charge of +3 the electron is loosely trapped. In our tests such ones came out up to 1.1 eV deeper than in HSE06, so that charge's energy and levels aren't settled. Whether a charge more negative than +3 is stable isn't known, since that turns on an energy that this method can't give.", "These numbers aren't settled, and are only for information. With the Fermi level at the valence-band top, the formation energy came out at −3.54 eV at a charge of +3, 0.26 eV or less at +2, 4.16 eV or less at +1 and 8.12 eV or less at 0. A bound isn't a run's energy, but that of the next charge with a weakly bound carrier added. A localised carrier's energy is from an orbital of the distorted cell without it, and moves with its band edge from r²SCAN to HSE06. Counted from the valence-band top, the runs put the level (+4/+3) at 2.87 eV.", "O₂ is taken as no richer than at 1000 K and 1 bar, and all else is at 0 K. With the Fermi level less than 1.60 eV above the valence-band top its energy is below zero, so it would form until it had pushed the Fermi level back.", "The size correction reaches 3.2 eV, so the energy at a charge of +4 is less sure. Only the nearest neighbours are listed, so longer bonds may be left out. HSE06 often makes so wide a gap too narrow, by a few tenths of an eV or, in the widest, by over 2 eV, so levels may lie further from one edge or both than is given, and one just inside the true gap may be missed. The edges' error also passes into the formation energies of charged states, and of those with a shallow or localised carrier.", "The remaining notes are on the crystal's structure and ground state.", "The crystal lies 36 meV per atom above another structure of this formula, one from the Materials Project in space group P4_2/mnm."]}, "run_times": {"this_property": ["Our DFT code, r²SCAN single point, 7 runs: from 5 s (12 atoms, 96 k-points) to 76 s (97 atoms, 1 k-point, spin-polarised, charged cell) on 4 vCPUs, summing to 4.9 min.", "Our DFT code, HSE06 single point (12 atoms, 108 k-points): 21 s on 16 vCPUs (AMD EPYC).", "Our DFT code, r²SCAN single point with band energies, 2 runs (12 atoms, 216 k-points): 8 s (bands at 4 k-points) and 21 s (bands at 18 k-points) on 4 vCPUs.", "Our DFT code, r²SCAN DFPT Γ-point phonons, permittivity and Born charges with their ground state (12 atoms, 150 k-points, further k-points of its own for the field's response): 25 s on 16 vCPUs (AMD EPYC).", "pydefect, finite-size charge corrections, 25 runs: 2 to 4 s each on 4 vCPUs, summing to 67 s.", "Its runs, timed or not, include those on the perfect crystal, and any on an element, but not those behind its hull of competing phases."]}}